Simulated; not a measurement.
{"formula": "Ca2Pt2As", "space_group": "Immm", "property": "electric field gradients and quadrupole couplings", "method": {"name": "r²SCAN", "program": "dft", "known_error": "In our tests on 74 crystals, 83 quadrupole couplings of various elements lay typically 10% from the measured ones, and within 25% four times in five, though small ones can be far off."}, "notes": ["The gradients are for atoms at rest. Vzz is the tensor's principal value of largest size. A coupling is the size of eQVzz/h, for the isotope's tabulated quadrupole moment Q (Stone, IAEA, INDC(NDS)-0833, 2021).", "Spin–orbit coupling is left out, which can move the gradients at and beside Pt. In our tests it moved some heavy elements' by next to nothing, and Bi's in Bi₂Se₃ by over half."], "caution": "Some of these results are doubtful; see the notes after them.", "values": {"sites": {"Ca": {"Vzz_1e21_V_per_m2": 2.27, "asymmetry": 0.87, "isotope": "43Ca", "quadrupole_coupling_size_MHz": 2.24, "highest_NQR_line_MHz": 0.441}, "Pt": {"Vzz_1e21_V_per_m2": null}, "As": {"Vzz_1e21_V_per_m2": -12.2, "asymmetry": 0.08, "Vzz_axis": "along c", "isotope": "75As", "quadrupole_coupling_size_MHz": 91.6, "highest_NQR_line_MHz": 45.9}}}, "structure": {"cell": {"a": 4.388, "b": 5.517, "c": 8.612}, "sites": [["Ca", "4i", 0, 0, 0.3056], ["Pt", "4g", 0, 0.2571, 0], ["As", "2b", 0, 0.5, 0.5]], "relaxed_in": "r²SCAN", "starting_structure": "a calculated one from the Alexandria database"}, "ground_state": {"method": "r²SCAN", "program": "dft", "energy_above_hull_meV_per_atom": 79, "magnetic_order": "none"}, "notes_on_the_results": {"notes": ["In 10²¹ V/m², Vzz comes out as +39.5 (asymmetry 0.68) at Pt. That isn't given as a value, since it's what is left of large parts that cancel, on which our codes have disagreed.", "By Löwdin's projections, As's p orbital along the axis of Vzz holds 1.44 electrons, and the two across it 1.22 each on average. These counts move charge from anions to cations, so they compare only between sites with like neighbours, and to about 0.03 electron. In our tests such counts followed large changes of a gradient, but not always those of about 10%.", "At Ca, a coarser mesh of k-points may change the gradient by up to a quarter, or by 0.04 × 10²¹ V/m² where it is small.", "Where the asymmetry is near 1, Vzz's sign and axis say little."]}, "run_times": {"this_property": ["r²SCAN single point with electric field gradients (5 atoms, 4,000 k-points): 15 s on 16 vCPUs (AMD EPYC).", "r²SCAN single point with electric field gradients (5 atoms, 1,944 k-points): 20 s on 4 vCPUs (AMD EPYC).", "r²SCAN single point (5 atoms, 864 k-points): 17 s on 4 vCPUs (AMD EPYC).", "Together these used 6.5 vCPU-minutes."]}}